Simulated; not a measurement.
{"formula": "Mg4ZnGa2", "space_group": "R-3m", "property": "electric field gradients and quadrupole couplings", "method": {"name": "r²SCAN", "program": "dft", "known_error": "In our tests on 74 crystals, 83 quadrupole couplings of various elements lay typically 10% from the measured ones, and within 25% four times in five, though small ones can be far off."}, "caution": "Some of these results are doubtful; see the notes after them.", "structure": {"cell": {"a": 4.609, "c": 22.584}, "sites": [["Mg", "6c", 0, 0, 0.1271], ["Mg", "6c", 0, 0, 0.3776], ["Zn", "3a", 0, 0, 0], ["Ga", "6c", 0, 0, 0.2501]], "relaxed_in": "r²SCAN", "starting_structure": "a calculated one from the Alexandria database"}, "values": {"sites": null}, "ground_state": {"method": "r²SCAN", "program": "dft", "energy_above_hull_meV_per_atom": 68, "magnetic_order": "none"}, "notes_on_the_results": {"notes": ["The gradients are for atoms at rest. Vzz is the tensor's principal value of largest size, in 10²¹ V/m², and η its asymmetry. C_Q is the size of eQVzz/h, for ⁶⁹Ga, which has spin 3/2 and Q = +171 mb (Stone, IAEA, INDC(NDS)-0833, 2021). A site's number counts its element's sites in the structure's order. None is given as a value, since a gradient at Ga didn't settle.", "The gradient at Ga didn't settle, since its Vzz of about −0.13 changes by 0.16 on a coarser mesh of k-points.", "Vzz at other sites: Mg1 −0.45, Mg2 +0.45, Zn +0.35.", "At another element's site that isn't called unsure, a coarser mesh of k-points may change the gradient by up to a quarter, or by 0.04 × 10²¹ V/m² where it is small."]}, "run_times": {"this_property": ["r²SCAN single point with electric field gradients (7 atoms, 2,916 k-points): 9 s on 16 vCPUs (AMD EPYC).", "r²SCAN single point with electric field gradients (7 atoms, 1,372 k-points): 12 s on 4 vCPUs (AMD EPYC).", "Together these used 3.2 vCPU-minutes."]}}